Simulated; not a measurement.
{"formula": "CuRhTeO6", "space_group": "C2/c", "property": "magnetic ground state among collinear orders", "method": {"name": "r²SCAN+U (U = 3 eV on Cu)", "program": "dft", "known_error": "It can choose the wrong order, or give one to a crystal that really has none, and on three antiferromagnets of divalent Cu in our tests, r²SCAN with a U made the strongest coupling 1.3 to 1.9 times the measured one. Its competing phases and elements may have used any of our builds. Put on one zero, their energies agreed within 0.13 meV per atom in nine of ten, but about one magnetic run in fifty ended in another state."}, "notes": ["The moments are spins alone, and a site's is that within a sphere whose radius is about 0.4 of its atom's shortest bond. That holds only a third to three quarters of a 4d or 5d ion's spin.", "A label such as O2 counts that element's sites, in the structure's order.", "The values with spin–orbit coupling rest on a further run, with no atom moved and the spins started along c. All the others leave it out.", "The magnetic orders were compared without spin–orbit coupling, which is strong on Rh, and can change which is lowest.", "With a U, an order of the d orbitals can distort a crystal far more than it really does."], "caution": "Some of these results are doubtful; see the notes after them.", "structure": {"cell": {"a": 5.243, "b": 8.639, "c": 8.883, "beta": 95.62}, "sites": [["Cu", "4a", 0, 0, 0], ["Rh", "4e", 0, 0.3296, 0.25], ["Te", "4e", 0, 0.666, 0.25], ["O", "8f", 0.1302, 0.4991, 0.1341], ["O", "8f", 0.1573, 0.1778, 0.6311], ["O", "8f", 0.1666, 0.169, 0.1295]], "relaxed_in": "r²SCAN+U (U = 3 eV on Cu)", "starting_structure": "a calculated one from the Alexandria database"}, "values": {"magnetic_order": "ferromagnetic", "kind_of_order_is_decided_in_this_method": false, "net_moment_μB_per_formula_unit": 2.0, "magnetisation_T": 0.23, "site_moments_μB": {"Cu": 0.74, "Rh": 0.46, "O2": 0.09, "O3": 0.12, "O1": 0.12}, "spin_polarisation_at_fermi_level_percent": -100, "whole_band_gap_of_the_insulating_spin_eV": 2.49, "with_spin_orbit": {"sizes_of_spin_moments_μB": {"Cu": 0.74, "Rh": 0.45}, "net_spin_moment_μB_per_formula_unit": 1.98}, "without_it_on_the_same_k_points": {"sizes_of_spin_moments_μB": {"Cu": 0.74, "Rh": 0.46}, "net_spin_moment_μB_per_formula_unit": 2.0}, "list_of_orders": [{"order": "parallel spins", "energy_meV_per_magnetic_atom": 0}, {"order": "spins opposed in half of the Cu–Rh pairs at 3.58 Å, all of the Cu–Cu pairs at 4.44 Å and none of the Rh–Rh pairs at 5.12 Å", "energy_meV_per_magnetic_atom": 1.0}, {"order": "spins opposed in half of the Cu–Rh pairs at 3.58 Å, all of the Cu–Cu pairs at 4.44 Å and all of the Rh–Rh pairs at 5.12 Å", "energy_meV_per_magnetic_atom": 3.6}, {"order": "Cu opposed to Rh (spins opposed in all of the Cu–Rh pairs at 3.58 Å, none of the Cu–Cu pairs at 4.44 Å and none of the Rh–Rh pairs at 5.12 Å)", "energy_meV_per_magnetic_atom": 6.4}]}, "ground_state": {"method": "r²SCAN+U", "program": "dft", "energy_above_hull_meV_per_atom": 79}, "notes_on_the_results": {"notes": ["By their coarse meshes of k-points, the list's energies can be several meV off.", "The polarisation is averaged over about 0.1 eV, and is negative since it favours the minority spin.", "The crystal's relaxation began in space group P-31c with 18 atoms in the primitive cell, and didn't keep that symmetry.", "The magnetic order is undecided, since the lowest states are too close to rank with confidence. One of them has a net moment of 1.0 μB per formula unit, and the values are for another.", "This is the lowest state found from 14 collinear starts. The list's distances and energies, per Cu or Rh atom, are from rougher runs with fewer k-points, on the structure relaxed from parallel spins. With the two compared states relaxed and with the full k-points, the best other state lies 0.9 meV per Cu or Rh atom higher. The list leaves out further states, from +5.8 up.", "The electrons with a U may settle in several states, and this is the lowest that a search found in this cell. The orbitals with a U have less symmetry than the starting structure, and the atoms were free to follow. A run that starts from free atoms' orbitals, with high parallel spins, ends instead in another metallic state. That lies 16 meV per atom above the lowest state that a search of the orbitals finds, with both on a starting guess that a learned potential had relaxed and DFT hadn't.", "It is a half-metal, with its gap in the majority spin.", "The crystal comes out as a metal with its U, which suits insulators: a U favours moments, and an order of charges or orbitals that would open a gap can be missed."]}}